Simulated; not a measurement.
{"film": "amorphous In–Ga oxide (In:Ga = 1:1)", "defect": "one added H", "method": "Plane-wave PAW DFT in VASP 6.6.1, with the potentials In_d, Ga_d_GW, Zn, O and H, at 450 eV, in a periodic amorphous cell of about 72 metal atoms, made self-consistent at the one k-point (¼, ¼, ¼). Each run begins with a rough one in PBEsol, which in a charged cell gives a BRMIX warning, as it starts from neutral atoms. Every run is a single point at a structure that r²SCAN relaxed in our DFT code, in a cell that a learned potential had quenched. A defect's structure is a minimum from a search about one site. It needn't be the lowest there, nor its charge the stable one. The cell has one defect for about 100 O, and a uniform background cancels any charge. Its O are matched to the perfect film's by the least movement, which also names any vacant site, and a distance from the defect is from the nearest of that site and its H. r²SCAN and LAK are meta-GGAs, and HSE06 is a screened hybrid. A shift is a core electron's binding energy, as XPS sees it, less its element's mean in the perfect cell. An initial-state shift has no hole, and is that of the depth of r²SCAN's 1s level, for the metals too. A shift with the hole comes from the cost in total energy of taking an electron from one atom's O 1s, In 3d, Ga 2p or Zn 2p shell and out of the cell, while the valence electrons relax, without spin, and the atoms and the other core electrons are held. That cost less the 1s level's depth is set against its mean over eight O, or two atoms of that metal, drawn at random from the perfect cell, and the difference is added to the initial-state shift. A defect's cell is aligned with the perfect one on the levels of the half of the atoms that lie furthest from the defect. The atoms described are any hydroxyl's O, the nearest metal to any H on metal and, where electrons are trapped, the nearby metal or pair of metals whose spheres gain most s electrons in r²SCAN. Beside an H, those must also match the metals that hold the electrons in our DFT code. If that leaves no O or no metal, the most changed one is added, which is that within 4 Å whose 1s level the defect moves most, up or down. In, Ga and Zn count as bonded to O within 2.65, 2.35 and 2.5 Å, and to H within 2.45, 2.2 and 2.25, and H to O within 1.3.", "film's_making": "The film is modelled by 8 cubic, periodic and stoichiometric cells of 180 atoms, with no surface and no hydrogen of their own. A learned potential cooled each from a melt, at 10 K/ps from 1,900 to 700 K, at no pressure. r²SCAN relaxed the cells to zero pressure, though a cube keeps a shear stress of about 1 GPa, and aged them: it put a vacancy (neutral, and +2) or a proton at each O, or a hydride beside each metal atom, relaxed, undid that and relaxed again, and kept any form that was over 0.04 eV lower with no O–O or metal–metal bond. A wider search can still find lower ones. A sputtered or ALD film isn't made so, and its structure may differ.", "known_errors": "An initial-state shift can have the wrong sign beside a defect: in our first 450 or so defects, r²SCAN's hole added 0.4 to 1.0 eV at a hydroxyl, and took 0.3 to 1.0 eV from a metal with trapped electrons, 0.2 ± 0.1 from a hydride's metal and 0.1 ± 0.2 from an O beside a vacancy. Beside a charged defect that was alone, with no free carriers, the shifts would be roughly 0.2 eV higher for each positive charge and lower for each negative one, which can be 100% of them, and that isn't added. The few drawn atoms leave the zero of the shifts with a hole unsure by about 0.04 eV, or 8% of a shift of 0.5 eV. In five defects' cells, a cutoff of 600 eV or four k-points moved r²SCAN's shifts by at most 0.01 eV, or 2% of their mean size. Between gases, such shifts were within about 5% of those of PySCF with all electrons, though each metal had only two or three gases. No larger cell was tried, and no second code has repeated a film.", "lab_check": "Against hydroxyls' measured O 1s shifts in eight crystalline hydroxides and oxyhydroxides, r²SCAN's were 14% (0.16 eV) off on average, mostly too small, which passes our bar of 25%. LAK's and HSE06's were 12% off. In amorphous InGaZnO₄, ZnGa₂O₄ and ZnAl₂O₄, seven separations of O 1s from a metal's line, less the same in that metal's own oxide, were 92% (0.23 eV) off in r²SCAN, which misses that bar, though the sources themselves scatter by 0.1 to 0.3 eV. The shifts of metal–metal bonds in GaSe and InSe had the right sign and were 33% too small, but are too few for a test. No shift at a vacancy or a hydride was checked.", "series": "XPS shifts: added H atoms in amorphous In–Ga oxide (In:Ga = 1:1)", "cell": {"name": "cell 3, site 111", "atoms_with_no_defect": "In36 Ga36 O108", "side_Å": 13.2, "film's_density_g/cm³": 6.02}, "charge": "+1", "hydrogen_is": "a hydroxyl", "atoms_within_4_Å_of_the_defect_or_described_below,_by_their_numbers_in_this_cell,_xyz_in_Å": "H 180: 0.00 0.00 0.00; O 165: 0.87 0.42 0.14; O 111: -1.74 -0.14 -0.88; Ga 44: 1.59 0.69 -1.59; In 14: 0.54 1.86 1.88; O 94: -1.34 1.13 2.08; O 132: 0.39 -0.31 -2.68; O 83: -1.01 -2.57 0.62; Ga 66: -2.34 -1.81 -0.36; Ga 54: -1.40 0.28 -2.64; O 147: 2.73 -0.70 -1.21; In 13: -2.87 0.89 0.71; O 75: 0.36 3.10 0.15; In 21: 2.93 -0.82 1.01; O 90: 1.91 0.36 2.72; O 131: 1.63 -2.30 1.91; O 166: -3.13 -1.14 1.27; O 168: -0.94 2.06 -2.82; In 31: 1.03 -2.24 -2.67; In 10: -1.06 3.47 -1.33; In 29: 0.79 -1.16 3.61; O 177: 2.02 2.27 -2.41; Ga 59: -1.81 -2.69 2.31", "atoms": [{"line": "O 1s of atom 165", "is": "a hydroxyl's O", "neighbours_(and_how_many_O_each_metal_has)": "Ga at 1.90 Å (4 O), In at 2.28 Å (6 O), In at 2.56 Å (7 O); H at 0.979 Å", "from_the_defect_Å": 0.98, "in_the_perfect_film": "Ga at 1.86 Å (4 O), In at 2.23 Å (6 O), In at 2.31 Å (5 O), In at 2.31 Å (6 O)", "moved_from_there_Å": 1.57, "initial-state_shift_in_r²SCAN_eV": 0.67, "of_which_the_change_from_the_perfect_film_eV": 0.47, "shift_with_the_hole_eV": {"r²SCAN": 1.37, "LAK": 1.51, "HSE06": 1.37}}, {"line": "Ga 2p of atom 44", "is": "the most changed metal within 4 Å", "neighbours": "O at 1.82, 1.84, 1.90 and 1.91 Å; nearest metal In at 3.17 Å", "from_the_defect_Å": 2.36, "in_the_perfect_film": "O at 1.83, 1.86, 1.86 and 1.90 Å; nearest metal Ga at 3.15 Å", "moved_from_there_Å": 0.26, "initial-state_shift_in_r²SCAN_eV": 0.54, "of_which_the_change_from_the_perfect_film_eV": 0.48, "shift_with_the_hole_eV": {"r²SCAN": 0.58, "LAK": 0.59, "HSE06": 0.61}}], "other_atoms_within_4_Å": {"columns": "the atom (and its neighbours), its distance from the defect in Å, its initial-state shift in r²SCAN, and the change in that from the perfect film, in eV", "rows": ["O 111 (InGa2) 1.95 0.36 0.26", "In 14 (6 O) 2.70 -0.46 -0.15", "O 94 (In3) 2.72 -0.51 -0.14", "O 132 (InGa2) 2.72 0.70 0.25", "O 83 (InGa2) 2.83 -0.04 0.17", "Ga 66 (4 O) 2.98 0.27 0.03", "Ga 54 (4 O) 3.00 0.26 0.23", "O 147 (In2Ga) 3.07 0.24 0.24", "In 13 (6 O) 3.08 -0.36 -0.05", "O 75 (In3, was In4Ga) 3.12 -0.42 -0.10", "In 21 (7 O, was 6 O) 3.21 0.29 0.25", "O 90 (In3Ga) 3.35 -0.04 -0.16", "O 131 (In4) 3.40 -0.01 0.25", "O 166 (InGa3) 3.56 0.15 -0.13", "O 168 (In2Ga) 3.62 0.29 0.44", "In 31 (4 O, was 5 O) 3.63 0.45 0.11", "In 10 (5 O) 3.86 0.40 -0.04", "In 29 (5 O) 3.87 0.53 0.29", "O 177 (InGa2) 3.88 0.21 0.41", "Ga 59 (5 O) 3.98 -0.01 0.17"]}, "initial-state_shifts_in_r²SCAN_of_the_cell's_107_O_other_than_a_hydroxyl's": {"mean_change_from_the_perfect_film_of_the_11_within_4_Å_eV": 0.14, "greatest_eV": {"here": 0.81, "at_the_same_sites_in_the_perfect_film": 0.81}, "number_over_+0.8_eV": {"here": 1, "at_the_same_sites_in_the_perfect_film": 1}}, "rough_addition_to_the_shifts_beside_the_defect_if_it_were_alone,_with_no_background_or_free_carriers,_as_a_point_charge_in_the_film's_calculated_static_permittivity_eV": 0.2, "mean_seconds_for_one_hole_on_16_vCPUs,_with_the_last_two_starting_from_r²SCAN's_orbitals": {"the start in PBEsol": 526, "r²SCAN": 524, "LAK": 656, "HSE06": 3486}, "run_times": ["r²SCAN ground state, with core levels and field gradients, in VASP, 2 runs (180 to 181 atoms): 501 to 839 s each on 16 vCPUs (AMD EPYC, Intel Xeon).", "single points with a core hole in r²SCAN, then LAK, then HSE06, in VASP, 2 runs (181 atoms): 4,306 to 6,081 s each on 16 vCPUs (AMD EPYC).", "LAK ground state, with core levels and field gradients, in VASP (181 atoms): 795 s on 16 vCPUs (Intel Xeon).", "HSE06 ground state, with core levels and field gradients, in VASP (181 atoms): 5,161 s on 16 vCPUs (AMD EPYC)."]}